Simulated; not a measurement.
{"formula": "Nb2MnSi3", "space_group": "P6_3/mmc", "property": "plasma frequency and Fermi velocity", "method": {"name": "r²SCAN", "program": "The DFT code and BoltzTraP2 26.3.1", "known_error": "In our tests on 28 metals, its plasma frequencies missed the measured ones by 13% in the median and were mostly too high, most of all in the magnets Fe and FeSn, at 1.7 and 2.6 times the measured."}, "notes": ["BoltzTraP2 interpolated the bands from 105 irreducible k-points. The sums over the Fermi surface are at 300 K, without spin–orbit coupling. The plasma frequency is Drude's, unscreened. All electrons are taken to have one mean free path λ, which isn't calculated. Correlations that make electrons heavier are left out.", "These are the figures of the magnetic order that is given, and can change much with that order.", "The remaining notes are on the crystal's structure and ground state.", "r²SCAN can give a metal moments that are too large, or that the real one lacks, and can choose the wrong order."], "values": {"plasma_frequency_eV": 2.53, "rms_fermi_velocity_1e5_m_per_s": 3.09, "resistivity_times_mean_free_path_1e-16_ohm_m2": 26.0, "lowest_plasma_frequency_eV": 2.45, "highest_plasma_frequency_eV": 2.57, "resistivity_times_mean_free_path_along_best_axis_1e-16_ohm_m2": 24.5, "resistivity_times_mean_free_path_along_worst_axis_1e-16_ohm_m2": 26.9, "spin_polarisation_of_current_percent": 5}, "structure": {"cell": {"a": 4.943, "c": 7.592}, "sites": [["Nb", "4f", "1/3", "2/3", 0.0686], ["Mn", "2a", 0, 0, 0], ["Si", "6h", 0.8322, 0.6644, 0.25]], "relaxed_in": "r²SCAN", "starting_structure": "a calculated one from the Open Quantum Materials Database"}, "ground_state": {"method": "r²SCAN", "program": "dft", "energy_above_hull_meV_per_atom": 58, "magnetic_order": "ferromagnetic"}, "notes_on_the_results": {"notes": ["The plasma frequency is 2.57 eV in the ab plane and 2.45 along c, with a root mean square of 2.53.", "The resistivity times λ is 26.9 × 10⁻¹⁶ Ω m² in the ab plane and 24.5 along c, with a harmonic mean of 26.0.", "The mean plasma frequency is 1.84 eV for the majority spin and 1.74 eV for the minority spin, which add in squares. In these sums the two spins have 0.14 and 0.21 states per eV and atom, with root-mean-square velocities of 3.53 and 2.75 × 10⁵ m/s. With one relaxation time, the current's spin polarisation is 5%, in favour of the majority spin."]}, "run_times": {"this_property": ["r²SCAN single point with band energies, 3 runs (12 atoms, 800 k-points, spin-polarised): from 11 s (bands at 56 k-points) to 20 s (bands at 320 k-points) on 16 vCPUs (AMD EPYC), summing to 44 s.", "BoltzTraP2, band interpolation and Boltzmann transport, 2 runs (12 atoms): 5 s (11 bands, 56 irreducible k-points) and 6 s (10 bands, 105 irreducible k-points) on 4 vCPUs (Intel Xeon).", "Together these used 12 vCPU-minutes."]}}